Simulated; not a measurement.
{"formula": "BaRhIn2", "space_group": "Cmcm", "property": "phonon-limited electrical resistivity", "method": {"name": "Harmonic phonons and their coupling to the electrons by linear response in r²SCAN, without spin–orbit coupling, and then the Boltzmann equation, whose result our own script scales to the converged plasma energy", "program": "dft", "known_error": "In our tests it gave 0.35 to 1.6 times the measured resistivities of 37 compounds, and typically 0.85 times."}, "notes": ["The mesh of phonons stands for a supercell 12 Å wide. The electrons' smearing of 0.4 eV, with which the phonons were calculated, can hide a weak charge-density wave. For the sums over the Fermi surface, the phonons and their coupling were interpolated onto a much denser mesh.", "The resistivity that is given without an axis is the inverse of the conductivity's mean over directions, the mean free path is a mean too, and the plasma energy a root mean square.", "In our tests on 20 superconductors, λ in r²SCAN was typically 1.5 times the value inferred from experiment."], "structure": {"cell": {"a": 4.514, "b": 11.519, "c": 8.041}, "sites": [["Ba", "4c", 0, 0.0491, 0.25], ["Rh", "4c", 0, 0.7852, 0.25], ["In", "8f", 0, 0.3321, 0.0555]], "relaxed_in": "r²SCAN", "starting_structure": "a calculated one from the Materials Project"}, "values": {"resistivity_300K_microohm_cm": 30, "resistivity_by_axis_300K_microohm_cm": {"a": 23, "b": 51, "c": 27}, "resistivity_rise_300K_percent_per_K": 0.34, "resistivity_77K_microohm_cm": 6.3, "resistivity_of_8nm_wire_along_best_of_three_axes_300K_microohm_cm": 37, "current_weighted_mean_free_path_300K_nm": 7.3, "drude_lifetime_300K_fs": 11, "electronic_thermal_conductivity_by_wiedemann_franz_300K_W_per_m_K": 24, "plasma_energy_eV": 3.9, "plasma_energy_by_axis_eV": {"a": 4.3, "b": 3.0, "c": 4.1}, "root_mean_square_fermi_speed_1e6_m_per_s": 0.59, "states_of_both_spins_at_fermi_level_per_eV_per_atom": 0.44, "electron_phonon_coupling_lambda": 0.38, "transport_electron_phonon_coupling": 0.38, "phonon_energy_below_which_half_of_the_transport_coupling_lies_meV": 10, "phonon_energy_below_which_half_of_the_resistivity_at_77K_lies_meV": 9.5}, "ground_state": {"method": "r²SCAN", "program": "dft", "energy_above_hull_meV_per_atom": 0, "magnetic_order": "none"}, "notes_on_the_results": {"notes": ["In μΩ cm, the resistivity is 1207 times the transport coupling, λ_tr, over the square of the plasma energy in eV, times 0.98 for how fully 300 K excites the phonons, and times 1.00 for the rest: the current favours the states that scatter least, and the bands change within kT of the Fermi level. The rise with temperature and the value at 77 K are by Ziman's formula, which at 77 K lay 10 to 80% above the full Boltzmann equation in our tests.", "The wire is a square one along a, the best of three directions at right angles, whose walls scatter every electron diffusely. Wires in other directions may differ: in our two tests on cubic metals, they gave up to 7% more in NiAl, and about twice as much in ReO₃.", "The mean free path isn't scaled to the converged plasma energy, and its convergence with the mesh for the Fermi surface wasn't checked. With an eighth of the points on the mesh for the Fermi surface, the resistivity comes out within 1%, and changes by up to 5% along single directions, and the wire's differs by under 1%. That is usually mostly the coarser mesh's own error, and no error bar. The full mesh's density of states is within 3% of the converged one. The phonons' own mesh wasn't refined. At q = (0, 0, 0.5), q = (0, 1, 0), q = (0.5, 0.5, 0) and q = (0.5, 0.5, 0.5) in the reciprocal axes of the cell that is given, where a distortion would double the primitive cell, the phonons are merely interpolated, so an instability there could be missed."]}, "run_times": {"this_property": ["r²SCAN single point, 2 runs (8 atoms): 11 s (48 k-points) and 26 s (480 k-points) on 4 vCPUs (AMD EPYC).", "r²SCAN relaxation (8 atoms, 240 k-points, 5 steps): 13 s on 16 vCPUs (AMD EPYC).", "r²SCAN DFPT electron–phonon coupling with its ground state, Boltzmann resistivity and Eliashberg equations (8 atoms, 162 k-points, 6-point q-mesh, 3,072-point fine k- and q-mesh): 27 min on 60 vCPUs (AMD EPYC).", "Together these used 27 vCPU-hours."]}}